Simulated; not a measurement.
{"formula": "LiFe2I2Br6", "space_group": "P-1", "property": "magnetic ordering temperature, exchange couplings and magnons", "method": {"name": "r²SCAN+U+rVV10 (U = 2.5 eV on Fe) fit to collinear orders' energies, with a classical Monte Carlo", "program": "The DFT code and UppASD 6.0.2", "known_error": "On oxides and fluorides with a U it was mostly too low, and came within a quarter of the measured ordering temperature for 7 of 9 in our first test but only 1 of 11 in a second, where it gave 0.1 to 2 times the measured one, and it was far too high for a ferromagnetic iodide."}, "notes": ["These values belong to the calculated collinear order, which may well not be the real one, and another order would have others.", "The couplings are from the energies of collinear orders, with the relaxed crystal held. 21 runs were made, in cells of up to 44 atoms. The k-meshes have 18 to 32 points.", "The Curie–Weiss temperature is much rougher than an ordering temperature, and can have the wrong sign where couplings compete.", "A coupling's neighbours are the number of such pairs that an atom of its first site has, on average.", "With the same couplings, quantum spins S would have mean-field and Curie–Weiss temperatures (S + 1)/S times as large as these classical ones.", "With a U the couplings and magnons may still be too strong. Classical spins order too low, which can hide that in the temperature.", "The values leave out spin–orbit coupling.", "The remaining notes are on the crystal's structure and ground state.", "In our tests on five chlorides and bromides, the gap in r²SCAN with a U was up to 1.5 eV too narrow.", "r²SCAN+U+rVV10 can choose the wrong magnetic order, or give one to a crystal that really has none."], "caution": "Some of these results are doubtful; see the notes after them.", "structure": {"cell": {"a": 6.636, "b": 6.645, "c": 9.805, "alpha": 90.75, "beta": 91.72, "gamma": 119.94}, "sites": [["Li", "1a", 0, 0, 0], ["Fe", "2i", 0.3546, 0.6784, 0.2297], ["I", "2i", 0.3821, 0.6592, 0.4956], ["Br", "2i", 0.0114, 0.6815, 0.1758], ["Br", "2i", 0.313, 0.9806, 0.831], ["Br", "2i", 0.3478, 0.3406, 0.1532]], "relaxed_in": "r²SCAN+U+rVV10 (U = 2.5 eV on Fe)", "starting_structure": "a calculated one from the Alexandria database"}, "values": {"neel_temperature_K": null, "mean_field_temperature_K": 311, "curie_weiss_temperature_K": 276, "model_keeps_the_order": true, "magnon_bandwidth_meV": 72, "fastest_magnon_speed_km_per_s": 1.8, "mean_spins_with_what_they_induce_μB": {"Fe": 4.5}, "chief_couplings": [{"pair": "Fe–Fe", "distance_Å": 5.95, "neighbours": 1, "spins": "opposed", "J_meV": -0.49}, {"pair": "Fe–Fe", "distance_Å": 6.38, "neighbours": 1, "spins": "parallel", "J_meV": 1.2}, {"pair": "Fe–Fe", "distance_Å": 6.46, "neighbours": 1, "spins": "parallel", "J_meV": 77.0}, {"pair": "Fe–Fe", "distance_Å": 6.64, "neighbours": 2, "spins": "parallel", "J_meV": -1.1}, {"pair": "Fe–Fe", "distance_Å": 6.64, "neighbours": 2, "spins": "opposed", "J_meV": -0.9}, {"pair": "Fe–Fe", "distance_Å": 6.64, "neighbours": 2, "spins": "opposed", "J_meV": -0.33}, {"pair": "Fe–Fe", "distance_Å": 6.82, "neighbours": 1, "spins": "opposed", "J_meV": -1.5}, {"pair": "Fe–Fe", "distance_Å": 8.94, "neighbours": 1, "spins": "opposed", "J_meV": -0.12}]}, "ground_state": {"method": "r²SCAN+U+rVV10", "program": "dft", "energy_above_hull_meV_per_atom": 138, "magnetic_order": "antiferromagnetic"}, "notes_on_the_results": {"notes": ["They are fitted to E = −Σ J e·e over pairs of unit vectors, so a positive J favours parallel spins. There are 12 couplings, out to 8.9 Å, which take in those of longer bonds. Of the couplings, 4 are too small to tell from none, and taken as none. The fit has no separate term for one bond within that reach, at 8.94 Å, so its coupling is either missing or taken in by others. The fit misses the energies by 0.10 meV per spin, where those energies span 81 meV per spin.", "All of one atom's couplings add up to: Fe +80.5 meV. In such a sum each counts as positive where it favours this order. In the model, parallel spins lie 4.6 meV per spin above this order, with the structure held.", "This order isn't quite stable in the model, but cooling it in UppASD finds nothing that is lower by a thousandth of its energy.", "In a classical Monte Carlo (UppASD) it orders at 16 K, against 311 K in mean field. Many other orders have almost the same energy, and the order in which the simulated sample began may only be frozen in, so the Monte Carlo's figure is an upper bound.", "The magnons are from linear spin-wave theory without anisotropy. The long waves' speed in the slowest direction couldn't be settled.", "The remaining notes are on the crystal's structure and ground state.", "The crystal's relaxation began in space group P-3 with 11 atoms in the primitive cell, and didn't keep that symmetry.", "The pattern of the opposed spins is in doubt, since the order that was lowest in rougher runs seems to lack a change of structure by which the ground state gained.", "Against the structure on which the magnetic orders were first compared, the lowest one's relaxation strains the crystal by up to 2.6% and shifts atoms by up to 0.35 Å."]}, "run_times": {"this_property": ["r²SCAN+U+rVV10 single point, 21 runs (spin-polarised): from 19 s (22 atoms, 32 k-points) to 95 s (44 atoms, 3×3×3 k-mesh) on 16 vCPUs (Intel Xeon), summing to 16 min.", "UppASD, classical Heisenberg Monte Carlo temperature scan with the model's ground state and spin waves (4 spins and 22 couplings per cell, supercells of some thousands of spins): 23 s on 16 vCPUs (AMD EPYC).", "Together these used 4.3 vCPU-hours."]}}